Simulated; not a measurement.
{"formula": "BaPtF", "space_group": "R-3m", "property": "Seebeck coefficient against doping and temperature", "of": {"carriers": "holes"}, "method": {"name": "Boltzmann equation at a constant relaxation time, on HSE06's bands with spin–orbit coupling, as our own script fitted them to its levels and r²SCAN's", "program": "The DFT code and BoltzTraP2 26.3.1", "known_error": "In our tests on 16 doped crystals with gaps under 1 eV in r²SCAN, it missed 66 measured coefficients by 20 μV/K in the median, and nine in ten by under 70. Our checks add no k-points between the lines that a note describes, so a value can occasionally be off by several times what they show, above all where many bands cross near an edge, as in a supercell."}, "notes": ["Each mass is that of one parabolic band with as many holes and the same conductivity or Seebeck coefficient. Those are of the holes alone, and count the undoped crystal's own among them.", "While one sign of carrier conducts, the coefficient depends on how the relaxation time changes with energy, and not on its length. The second set of values has scattering in proportion to the density of states, which in doped crystals missed measurements by more, nearly always falling short, and sometimes had the wrong sign.", "The highest power factor is sought among the dopings of 10¹⁷ to 10²¹ per cm³ that give the coefficient the carriers' own sign, and leave the Fermi level within 0.5 eV of the gap.", "Doping only moves the Fermi level in the static crystal's bands, which is crude at 10²¹ per cm³. Phonon drag and polarons are left out, and whether the crystal can be so doped or so heated isn't calculated."], "caution": "Some of these results are doubtful; see the notes after them.", "values": {"net_doping_per_cm3": [1e+18, 1e+19, 1e+20, 1e+21], "seebeck_coefficient_microvolt_per_K": {"300 K": [698, 500, 304, 119], "600 K": [732, 559, 360, 161], "900 K": [40, 514, 384, 183]}, "seebeck_coefficient_with_scattering_by_density_of_states_microvolt_per_K": {"300 K": [684, 486, 290, 124], "600 K": [170, 555, 367, 172], "900 K": [-409, -144, 370, 188]}, "seebeck_coefficient_by_axis_microvolt_per_K": {"a": {"300 K": [698, 500, 304, 119], "600 K": [738, 559, 360, 161], "900 K": [119, 529, 384, 183]}, "c": {"300 K": [null, null, null, null], "600 K": [null, null, null, null], "900 K": [-479, -498, null, null]}}, "conductivity_over_relaxation_time_1e18_per_ohm_m_s": {"300 K": [0.035, 0.35, 3.5, 33], "600 K": [0.033, 0.32, 3.2, 31], "900 K": [0.15, 0.32, 3.0, 28]}, "conductivity_over_relaxation_time_by_axis_1e18_per_ohm_m_s": {"a": {"300 K": [0.053, 0.53, 5.2, 49], "600 K": [0.049, 0.48, 4.8, 46], "900 K": [0.19, 0.48, 4.4, 42]}, "c": {"300 K": [null, null, null, null], "600 K": [null, null, null, null], "900 K": [0.058, 0.014, null, null]}}, "undoped_seebeck_coefficient_microvolt_per_K": {"600 K": -163, "900 K": -105}, "undoped_seebeck_coefficient_with_scattering_by_density_of_states_microvolt_per_K": {"600 K": -601, "900 K": -397}, "undoped_seebeck_coefficient_by_axis_microvolt_per_K": {"a": {"600 K": -60, "900 K": -35}, "c": {"600 K": -663, "900 K": -456}}, "undoped_conductivity_over_relaxation_time_1e18_per_ohm_m_s": {"600 K": 0.0086, "900 K": 0.16}, "undoped_conductivity_over_relaxation_time_by_axis_1e18_per_ohm_m_s": {"a": {"600 K": 0.011, "900 K": 0.2}, "c": {"600 K": 0.0044, "900 K": 0.079}}, "undoped_carriers_of_each_sign_per_cm3": {"600 K": 8.3e+16, "900 K": 1.6e+18}, "fermi_level_below_the_valence_band_top_eV": {"300 K": [-0.15, -0.09, -0.03, 0.05], "600 K": [-0.35, -0.23, -0.11, 0.03], "900 K": [-0.5, -0.38, -0.2, 0.0]}, "conductivity_mass_in_electron_masses": {"300 K": [0.8, 0.8, 0.81, 0.86], "600 K": [0.88, 0.88, 0.88, 0.91], "900 K": [0.95, 0.95, 0.95, 0.99]}, "seebeck_mass_in_electron_masses": {"300 K": [4.9, 4.9, 4.9, 4.5], "600 K": [3.9, 3.9, 3.8, 3.4], "900 K": [3.1, 3.1, 3.1, 2.7]}, "highest_power_factor_over_relaxation_time_1e10_W_per_m_K2_s": {"300 K": 50, "600 K": 81, "900 K": 95}, "doping_at_that_power_factor_per_cm3": {"300 K": 6e+20, "600 K": 8e+20, "900 K": 9e+20}, "seebeck_coefficient_at_that_power_factor_microvolt_per_K": {"300 K": 160, "600 K": 181, "900 K": 190}, "gap_of_these_bands_eV": 0.75}, "structure": {"cell": {"a": 4.382, "c": 25.036}, "sites": [["Ba", "6c", 0, 0, 0.0934], ["Pt", "6c", 0, 0, 0.3346], ["F", "6c", 0, 0, 0.2007]], "relaxed_in": "r²SCAN", "starting_structure": "a calculated one from the Alexandria database"}, "ground_state": {"method": "r²SCAN", "program": "dft", "energy_above_hull_meV_per_atom": 66, "magnetic_order": "none"}, "notes_on_the_results": {"notes": ["The bands are r²SCAN's, corrected by a fit to HSE06's own levels at 60 k-points. Near the edges the fit misses a point that is left out of it by about 17 meV, on average.", "The bands have a gap of 0.75 eV, against a gap of 0.49 eV in r²SCAN with spin–orbit coupling.", "Within 0.3 eV of their top, the valence bands have maxima at a point near k = (0.33, 0.33, 0.5) (2 valleys), at the zone-boundary point k = (0.5, 0, 0.5) (3 valleys) and at a point near k = (0.33, 0.34, 0.02) (2 valleys, 0.22 eV lower). Here k is in the reciprocal axes of the conventional cell. Valleys with a barrier of under 15 meV between them count as one. Where two bands cross, the interpolation can make the crossing look like a valley.", "The sums count the calculated bands' states within 1.2 eV of the band edges, with BoltzTraP2's limit on the Fermi function's argument (fd._FD_XMAX) set to 60. For the second set, our script finds the mean squared velocity at each energy in bins of 0.005 meV, on up to eight randomly shifted k-meshes.", "BoltzTraP2 interpolated the bands from 1,641 k-points that symmetry leaves distinct, and misses further points near the edges by about 1 meV. The crystal's lattice planes lie up to 8.3 Å apart, so each k-point near a band edge was put on a line of 16 across the zone, at right angles to those planes. As a check, the sums were repeated with lines of half as many, and with a Fourier series that is smoother from one line to the next, each time with other random shifts. That changes the given tables of Seebeck coefficients and conductivities by 3% or less, with a coefficient's size taken as at least 86 μV/K and at most 500. Any that it changes by over 5%, or doesn't give, is null, as is an axis's coefficient wherever its conductivity is. So is any mass or power factor that rests on one, or itself changes by over 10%, or whose best doping isn't settled. The values along an axis are null wherever it conducts under 2% as well as the best, since the fit's errors of a few meV can exceed the bands' own dispersion along it.", "The undoped crystal's own electrons and holes change the coefficient by 10 μV/K or more up to 10¹⁸ per cm³ at 600 K and up to 10¹⁹ at 900 K, and the second set's often at heavier doping and lower temperature too. Those values hang on the gap, and on giving electrons and holes the same relaxation time.", "The undoped values hang on the gap, and the coefficient above all on the assumption that electrons and holes have the same relaxation time. At 600 K they hold only for a perfect crystal, since a real one's defects can outnumber so few carriers. At 300 K so few carriers cross the gap that they aren't given.", "The values without an axis are for grains of all orientations side by side. It can conduct under 5% as well along c as it does at best, so the coefficient there is of little use, and a few carriers of the other sign can set it.", "The remaining notes are on the crystal's structure and ground state.", "In our tests on compounds of Rh, Ir, Pd, Pt or Au with oxygen or a halogen, so narrow a gap in r²SCAN was typically 45 to 65% narrower than HSE06's, which may itself be too wide."]}, "run_times": {"this_property": ["r²SCAN+SOC single point with band energies, 6 runs (6 atoms, 196 k-points): from 9 s (bands at 42 k-points) to 30 s (bands at 144 k-points) on 16 vCPUs (Intel Xeon), summing to 1.9 min.", "r²SCAN+SOC single point with band energies, 2 runs (6 atoms, 196 k-points): 25 s (bands at 8 k-points) and 27 s (bands at 12 k-points) on 4 vCPUs (Intel Xeon).", "Gaussian-process model of a hybrid's correction to the bands, 4 runs: 1 to 2 s each on 4 vCPUs (AMD EPYC), summing to 6 s.", "HSE06+SOC single point with band energies, 3 runs (6 atoms, 49 k-points, light settings): from 82 s (bands at 20 k-points) to 2.3 min (bands at 16 k-points) on 16 vCPUs (Intel Xeon), summing to 5.3 min.", "r²SCAN+SOC single point with band energies, 6 runs (6 atoms, 196 k-points): from 13 s (bands at 171 k-points) to 30 s (bands at 170 k-points) on 16 vCPUs (Intel Xeon), summing to 2.3 min.", "BoltzTraP2, band interpolation and Boltzmann transport, 3 runs (6 atoms, 5 bands): from 47 s to 1.7 min (both of those: 1,641 irreducible k-points) on 4 vCPUs (AMD EPYC), summing to 3.5 min.", "BoltzTraP2, band interpolation and search for valleys (6 atoms, 5 bands, 623 irreducible k-points): 25 s on 4 vCPUs (AMD EPYC).", "Together these used 2.9 vCPU-hours."]}}